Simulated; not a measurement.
{"formula": "Mg3Al", "space_group": "Pm-3m", "property": "relaxed structure and formation energy", "method": {"name": "r²SCAN", "program": "dft", "known_error": "On alloys and other crystals with few anions or none in our tests, it missed measured formation enthalpies by 0.05 eV per atom and volumes by 1.5% on average. Its competing phases and elements may have used any of our builds. Put on one zero, their energies agreed within 0.13 meV per atom in nine of ten, but about one magnetic run in fifty ended in another state."}, "notes": ["A learned potential took the relaxation's first steps, and DFT finished it. No distortion of lower symmetry was looked for, except any that an order of spins or orbitals brings, so the crystal may be unstable against one.", "The hull is built from a list of measured and predicted phases of these elements, in the same method. Most of those were relaxed by a learned potential and then loosely by DFT, which in a few left the potential's cell as it was.", "The states at the Fermi level are averaged over about 0.1 eV.", "The formation energy is relative to hcp Mg and fcc Al.", "The relaxed crystal is itself among the listed phases, one from the Materials Project."], "structure": {"cell": {"a": 4.355}, "sites": [["Mg", "3c", 0, 0.5, 0.5], ["Al", "1a", 0, 0, 0]], "relaxed_in": "r²SCAN", "before_relaxation": {"source": "a calculated one from the Materials Project", "space_group": "Pm-3m", "cell": {"a": 4.348}, "sites": [["Mg", "3c", 0, 0.5, 0.5], ["Al", "1a", 0, 0, 0]]}}, "values": {"formation_energy_eV_per_atom": 0.013, "energy_above_hull_meV_per_atom": 24, "cohesive_energy_eV_per_atom": 2.17, "band_gap_eV": 0.0, "states_at_fermi_level_per_eV_per_atom": 0.37, "unenhanced_sommerfeld_coefficient_mJ_per_K2_per_mol_of_atoms": 0.87, "density_g_per_cm3": 2.01, "volume_Å3_per_atom": 20.65, "magnetic_order": "none", "dimensions_of_bonding": 3, "is_polar": false, "nearest_neighbours_Å": {"Mg–Al": 3.08, "Mg–Mg": 3.08}, "neighbours": {"Mg": "8 Mg at 3.08 Å and 4 Al at 3.08 Å [cuboctahedron]", "Al": "12 Mg at 3.08 Å [cuboctahedron]"}, "lowest_mixture_of_other_formulas": [{"formula": "Mg3Al2", "space_group": "P4_132", "share_of_atoms": 0.625, "formation_energy_eV_per_atom": -0.018, "structure_is_from": "OQMD"}, {"formula": "Mg", "share_of_atoms": 0.375}], "energy_above_that_mixture_meV_per_atom": 24}, "notes_on_the_results": {"notes": ["Another structure of this formula, one from the Materials Project in space group P6_3/mmc, lies 5 meV per atom below the crystal. That structure has a formation energy of 0.008 eV per atom and 20.6 Å³ per atom, and is listed with 8 atoms in its primitive cell. On its own mesh of k-points, that structure's gap is zero in r²SCAN.", "No lower state came from starting with parallel or opposed spins."]}, "run_times": {"relaxation_and_ground_state": ["The learned potential PET-MAD, first guess at the structure, which DFT may not use (4 atoms): 8 s on 4 vCPUs (AMD EPYC).", "r²SCAN single point, 8 runs: from 3 s (4 atoms, 500 k-points, light settings) to 5 s (8 atoms, 216 k-points, spin-polarised, light settings) on 4 vCPUs, summing to 33 s.", "r²SCAN relaxation, 2 runs (4 atoms): 7 s (500 k-points, 5 steps) and 13 s (2,916 k-points, 4 steps) on 4 vCPUs (Intel Xeon).", "r²SCAN single point with band energies (4 atoms, 9×9×9 k-mesh, bands at 118 k-points): 4 s on 4 vCPUs (Intel Xeon 6975P-C).", "Together these used 4.3 vCPU-minutes."]}}